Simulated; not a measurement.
{"formula": "SrMg2Zn2", "space_group": "C2/m", "property": "orbital make-up of the electronic states", "method": {"name": "r²SCAN, with Löwdin's projections of the states", "program": "our DFT code", "known_error": "In our tests on 61 crystals, our DFT code and VASP agreed within 0.05 eV on a centre and 1 point on a share nine times in ten, but another choice of orbitals often changes a share by 10 to 60% of itself, and typically moves a centre by 0.1 eV, or by 0.3 for an early metal's d and 0.7 for a metal's p."}, "notes": ["Our DFT code projects the states on free atoms' orbitals, made orthogonal by Löwdin's method, and our own script averages over energy, so counts and shares are approximate.", "A shell's centre is the mean energy of the middle 80% of its filled states, over all its element's atoms, and its marks are the means around their 10% and 90% points. Its count includes its share of the bonds, so a formally empty shell has one too.", "In our tests against measurement (in arXiv:1505.05245 and arXiv:2007.11150), r²SCAN put the d states of Zn and Cd 1.6 to 3.2 eV too high.", "Energies are from the Fermi level, and states are counted down to −17 eV. A shell may have gaps between its marks, so its centre is a mean and needn't be a level. Weight in a distant band can pull a mark far out, and the centre too.", "Densities of states are of both spins, and are converged to about 5%, except beside narrow peaks and in dips. Those at the Fermi level are averaged over about 0.1 eV, so beside a steep edge they take in its tail.", "The empty d shell of Sr is projected on for the shares, and not for the counts.", "The d shell of Sr is wide enough to take in part of the neighbours' states, so its weight at the Fermi level can be too high."], "caution": "Some of these results are doubtful; see the notes after them.", "structure": {"cell": {"a": 11.294, "b": 4.353, "c": 5.298, "beta": 105.69}, "sites": [["Sr", "2a", 0, 0, 0], ["Mg", "4i", 0.3424, 0, 0.4278], ["Zn", "4i", 0.269, 0, 0.886]], "relaxed_in": "r²SCAN", "starting_structure": "a calculated one from the Alexandria database"}, "values": {"filled_shells": {"Zn 3d": {"electrons_per_atom": 10.0, "centre_eV": -7.44, "lower_mark_eV": -7.8, "upper_mark_eV": -7.1}}, "states_at_the_fermi_level_per_eV_per_atom": 0.61, "mean_states_per_eV_per_atom_in_ranges_from_the_fermi_level": {"−1.5 to 0 eV": 0.46, "−0.3 to 0 eV": 0.57, "0 to 0.3 eV": 0.59, "0 to 1.5 eV": 0.43}, "shares_at_the_fermi_level_percent": {"Sr 4d": 33, "the rest": 66}, "states_at_the_fermi_level_per_eV_per_atom_of_its_element": {"Sr 4d": 1.02, "Zn 3d": 0.006}}, "ground_state": {"method": "r²SCAN", "program": "our DFT code", "energy_above_hull_meV_per_atom": 28, "magnetic_order": "none"}, "notes_on_the_results": {"notes": ["Within 1.5 eV of the Fermi level the density of states, per eV and atom and averaged over about 0.1 eV, is highest (0.61) at the Fermi level. Within 1.5 eV of the Fermi level it is lowest (0.30) at the lower end of that range.", "The rest of the states lies in shells that aren't named, such as most elements' outer s, or in no orbital, as between the atoms. At the Fermi level it is so large that the named shells are a poor description. Most metals' empty p shells aren't projected on, so their neighbours' counts and shares take in part of that weight.", "The remaining notes are on the crystal's structure and ground state.", "The crystal lies 28 meV per atom above another structure of this formula, one from OQMD in space group I4/mmm."]}, "run_times": {"this_property": ["Our DFT code, r²SCAN single point with density of states, 2 runs (5 atoms, 567 k-points, 3,328-point k-mesh for the density of states): 31 s each on 16 vCPUs (Intel Xeon).", "Of these, the runs added for the analysis of the shells (methods run: r²SCAN) used 8.3 vCPU-minutes.", "Of these, the runs added for the analysis of the Fermi level (methods run: r²SCAN) used 8.3 vCPU-minutes.", "A calculation may also rest on runs that weren't added for it."]}}